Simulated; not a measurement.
{"formula": "EuBr3·6H2O", "space_group": "P2/c", "property": "relaxed structure and formation energy", "method": {"name": "r²SCAN+rVV10", "program": "dft", "known_error": "On molecular and organic crystals with hydrogen in our tests, none with a Hubbard U, it put 14 formation energies 0.1 eV per atom below their measured enthalpies, and made volumes 5% too small, on average. Its competing phases and elements may have used any of our builds. Put on one zero, their energies agreed within 0.13 meV per atom in nine of ten, but about one magnetic run in fifty ended in another state."}, "notes": ["The hull is built from a list of measured and predicted phases of these elements, in the same method. Most of those were relaxed by a learned potential and then loosely by DFT, which in a few left the potential's cell as it was.", "The formation energy leaves out zero-point energy, which matters with so much hydrogen.", "The cohesive energy is relative to free atoms, and not to free molecules.", "A label such as O1 counts that element's sites, in the structure's order.", "Our list of phases has no other structure of this formula, so none was compared.", "r²SCAN puts Eu's filled 4f levels too high, which narrows the gap of a compound of divalent Eu or closes it, and its volume can be 5% too small. It also binds trivalent Eu too weakly, by about 0.6 eV for each Eu atom beyond its usual error, in our test against measurement.", "Beside the open 4f shell of trivalent Ce, Eu or Yb, the gap in r²SCAN+rVV10 usually opens at the 4f levels, and was 4 to 8 times too narrow in our tests on five oxides.", "r²SCAN+rVV10 can choose the wrong magnetic order, or give one to a crystal that really has none."], "caution": "Some of these results are doubtful; see the notes after them.", "structure": {"cell": {"a": 8.026, "b": 6.736, "c": 12.452, "beta": 127.16}, "sites": [["Eu", "2e", 0, 0.169, 0.25], ["O", "4g", 0.0524, 0.4251, 0.1404], ["O", "4g", 0.2739, 0.0715, 0.2306], ["O", "4g", 0.3285, 0.3148, 0.434], ["H", "4g", 0.0322, 0.4536, 0.8908], ["H", "4g", 0.1935, 0.4707, 0.1778], ["H", "4g", 0.2532, 0.1018, 0.1463], ["H", "4g", 0.3319, 0.0622, 0.7535], ["H", "4g", 0.3667, 0.3408, 0.5235], ["H", "4g", 0.4563, 0.2642, 0.4509], ["Br", "2f", 0.5, 0.6355, 0.25], ["Br", "4g", 0.2002, 0.1595, 0.9469]], "relaxed_in": "r²SCAN+rVV10", "before_relaxation": {"source": "a measured one from the Crystallography Open Database", "space_group": "P2/c", "cell": {"a": 8.167, "b": 6.754, "c": 12.545, "beta": 127.08}, "sites": [["Eu", "2e", 0, 0.1645, 0.25], ["O", "4g", 0.0566, 0.4262, 0.1476], ["O", "4g", 0.2587, 0.062, 0.2243], ["O", "4g", 0.3228, 0.3097, 0.4324], ["H", "4g", 0.018, 0.474, 0.876], ["H", "4g", 0.179, 0.456, 0.185], ["H", "4g", 0.247, 0.098, 0.158], ["H", "4g", 0.317, 0.046, 0.747], ["H", "4g", 0.352, 0.336, 0.506], ["H", "4g", 0.428, 0.258, 0.45], ["Br", "2f", 0.5, 0.6315, 0.25], ["Br", "4g", 0.2061, 0.1584, 0.9467]]}}, "values": {"formation_energy_eV_per_atom": -1.244, "energy_above_hull_meV_per_atom": 0, "cohesive_energy_eV_per_atom": 3.61, "band_gap_eV": 0.29, "gap_is_direct": false, "least_direct_gap_eV": 0.3, "density_g_per_cm3": 3.09, "volume_Å3_per_atom": 12.19, "magnetic_order": "ferromagnetic", "kind_of_order_is_decided_in_this_method": false, "net_moment_μB_per_formula_unit": 6.0, "dimensions_of_bonding": 0, "is_polar": false, "nearest_neighbours_Å": {"O–H": 0.97, "H–Br": 2.26, "Eu–O": 2.39}, "neighbours": {"Eu": "6 O (2 at 2.39, 2 at 2.42 and 2 at 2.44 Å) and 2 Br at 2.96 Å", "O1, O2 and O3": "2 H at 0.97 to 0.98 Å (104 to 105° apart) and 1 Eu at 2.39 to 2.44 Å", "H1, H2, H3, H4, H5 and H6": "1 O at 0.97 to 0.98 Å, facing 1 Br at 2.26 to 2.46 Å (O–H···Br 159 to 178°)", "Br1": "4 H (2 at 2.33 and 2 at 2.34 Å)", "Br2": "3 H (1 at 2.26, 1 at 2.28 and 1 at 2.34 Å) (bonded to other atoms) and 1 Eu at 2.96 Å"}, "lowest_mixture_of_other_formulas": [{"formula": "(H3O)Br·3H2O", "space_group": "P2_1", "share_of_atoms": 0.764, "formation_energy_eV_per_atom": -0.999, "structure_is_from": "the Materials Project"}, {"formula": "Eu(OH)2Br", "space_group": "Pnma", "share_of_atoms": 0.164, "formation_energy_eV_per_atom": -1.953, "structure_is_by_analogy": true}, {"formula": "Eu2Br5", "space_group": "P2_1/m", "share_of_atoms": 0.064, "formation_energy_eV_per_atom": -2.128, "structure_is_by_analogy": true}, {"formula": "Br2", "share_of_atoms": 0.009}], "energy_above_that_mixture_meV_per_atom": -26}, "measured": ["Measured at an unlisted temperature: a = 8.167 Å, b = 6.754 Å, c = 12.545 Å and β = 127.08° (Hoch and Simon, Acta Crystallographica E, 2008; COD 2218477). The relaxed volume is 2.8% smaller. In the measured cell, the relaxed fractional coordinates put every atom but H within 0.12 Å of its measured place, and every H within 0.23 Å. A measured place of H is often rough, above all where it was found with X-rays, which hardly see H and put it too near the atom that it is bonded to.", "Measured: volume 12.55 Å³/atom (293 K, diffraction)."], "notes_on_the_results": {"notes": ["DFT reaches this structure both by itself and after a learned potential has taken the relaxation's first steps. No distortion of lower symmetry was looked for, except any that an order of spins or orbitals brings, so the crystal may be unstable against one.", "The lowest orders that were compared lie within 1 meV per magnetic atom of each other, so in this method the crystal would order only below about 10 K, if at all, unless other pairs of spins couple more strongly.", "The strongest bonds, judged by their lengths, form separate EuO₆H₁₂Br₂ groups and single Br atoms, and the shortest contact between those is H–Br at 2.26 Å. That joins two of one kind of part, and not parts of different kinds. Between atoms other than H it is O–O at 3.23 Å.", "The formation energy is relative to distorted bcc Eu (antiferromagnetic in r²SCAN+rVV10), O₂ molecules, H₂ molecules and solid Br₂.", "The relaxed crystal is itself among the listed phases, and the Materials Project or the COD lists a sample in its space group.", "Its Eu has a moment of about 6 μB, which marks it as trivalent, or nearly so. The real trivalent ion has no moment in its ground state, since its orbital moment, which is left out here, cancels its spin. r²SCAN+rVV10 also puts its one empty majority-spin 4f level at or just above the Fermi level, which closes any real gap or makes it far too narrow.", "The magnetic order is undecided, since the lowest states are too close to rank with confidence.", "The band gap is indirect, from Γ to the zone-boundary point k = (0.5, 0.5, −0.5). Both edges of the gap belong to the majority spin. The least direct gap within one spin lies at Γ. Here k is in the reciprocal axes of the conventional cell."]}, "run_times": {"relaxation_and_ground_state": ["The learned potential PET-OMat, first guess at the structure, which DFT may not use (44 atoms): 18 s on 4 vCPUs (AMD EPYC).", "r²SCAN+rVV10 single point, 16 runs (spin-polarised): from 12 s (44 atoms, 36 k-points, light settings) to 80 s (44 atoms, 96 k-points) on 16 vCPUs, summing to 7.2 min.", "r²SCAN+rVV10 relaxation, 4 runs (spin-polarised): from 23 s (44 atoms, 18 k-points, 7 steps) to 47 s (44 atoms, 36 k-points, 9 steps) on 16 vCPUs (AMD EPYC), summing to 2.2 min.", "r²SCAN+rVV10 single point with band energies, 2 runs (44 atoms, 72 k-points, spin-polarised): 32 s (bands at 98 k-points) and 49 s (bands at 21 k-points) on 16 vCPUs.", "Together these used 2.9 vCPU-hours."]}}